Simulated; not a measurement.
{"formula": "K2TeSe4", "space_group": "C2/m", "property": "Bader charges", "method": {"name": "r²SCAN+rVV10, with Bader's analysis of the density", "program": "our DFT code", "known_error": "In our tests on over 100 crystals, our DFT code's and VASP's mean charges of an element differed by 0.01 e in the median, and by about 0.3 e at most, in perchlorates, where our DFT code's match a calculation with all the electrons."}, "notes": ["A Bader charge is not an oxidation state: in a salt it's usually smaller, and in an alloy it also counts how the atoms share the space.", "Our own script averages the atoms' charges, and gives any maximum of the density on a bond between two like atoms of a non-metal or metalloid to those atoms.", "The values leave out spin–orbit coupling.", "The remaining notes are on the crystal's structure and ground state.", "Without spin–orbit coupling, a narrow gap in r²SCAN+rVV10 of a compound of Sb, Te, Hg or Tl can be too wide as well as too narrow."], "values": {"mean_charges_e": {"K": 0.81, "Te": 0.33, "Se": -0.49}, "mean_basin_volumes_Å3": {"K": 21.1, "Te": 33.9, "Se": 32.8}}, "structure": {"cell": {"a": 10.521, "b": 8.358, "c": 5.242, "beta": 115.99}, "sites": [["K", "4i", 0.3216, 0, 0.6664], ["Te", "2a", 0, 0, 0], ["Se", "8j", 0.0884, 0.2444, 0.74]], "relaxed_in": "r²SCAN+rVV10", "starting_structure": "a calculated one from the Open Quantum Materials Database"}, "ground_state": {"method": "r²SCAN+rVV10", "program": "our DFT code", "energy_above_hull_meV_per_atom": 0, "magnetic_order": "none"}, "run_times": {"this_property": ["Our DFT code, r²SCAN+rVV10 single point with Bader charges (7 atoms, 180 k-points): 32 s on 4 vCPUs (Intel Xeon)."]}}